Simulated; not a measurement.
{"formula": "BAs", "space_group": "F-43m", "property": "a dopant's or impurity's charge states, levels and formation energy", "of": {"defect": "I on As's site"}, "series": ["Guests on As's site in BAs (F-43m)", "I on As's site in different crystals"], "results": {"r²SCAN": {"method": {"name": "r²SCAN supercell at one k-point, searched from several starting structures in PBEsol, corrected for its size, and set against HSE06's band edges, with the energies of the states that are stable or nearly so from a larger supercell of 128 atoms at four k-points", "program": "VASP 6.6.1 for the supercells and the alignment of the band edges, and our DFT code for the host's permittivities, gap in HSE06 and competing phases, with our own scripts for the search, the relaxations and the size correction", "known_error": "As it's run here, against 16 measured levels of s and p elements on a site (12 in Si or Ge), this method was 0.09 eV off on average, or 7% of the gap (34% at worst), where guessing mid-gap is 31% off. That passed our mark. It gave no value for 2 more. The tests of the method as it's run here weren't blind: the calculation, and our rules for which values count, were refined after results on those cases had been seen, though nothing was fitted to them. Formation energies were checked only for 8 interstitial 3d metals in Si, and were 0.43 eV (16%) from measured ones on average, and mostly too low.", "formation_energies": "They are VASP's, all lowered by 0.01 eV, which is our DFT code's difference from it on single points at a charge of +1, each with its own elements. That is because VASP's PAW files here are lighter."}, "values": {"host_band_gap_in_HSE06_eV": 1.83, "stable_charges": [2, 1, 0], "transition_levels": [{"charges": "+2/+1", "above_valence_band_eV": 0.89, "below_conduction_band_eV": 0.94}, {"charges": "+1/0", "above_valence_band_eV": 1.52, "below_conduction_band_eV": 0.3}], "formation_energy_with_fermi_level_at_valence_band_top_eV": {"+2": 5.02, "+1": 5.91, "0": 7.43, "-1": 9.55}, "formation_energy_with_fermi_level_in_mid_gap_eV": 6.82, "growth_for_these_energies": {"favours_the_defect": "most", "chemical_potentials_from_elements_at_0_K_eV": {"I": -1.06, "As": 0.0}, "in_equilibrium_with": ["the phases into which the crystal would decompose, in its place", "elemental As", "I₂ gas at 1000 K and 1 bar"]}, "unpaired_electrons": {"+2": 0, "+1": 1, "0": null}}, "bader_charges": {"method": "Bader's partition of r²SCAN's density in our DFT code, on VASP's structures and spins, in units of e. They are usually much smaller than formal charges.", "by_the_cell's_charge": {"+2": {"guest": -0.09, "atom_that_it_replaces": -0.21, "nearest_neighbours": [{"element": "B", "count": 4, "mean_charge": 0.16, "in_the_perfect_crystal": 0.21}]}, "+1": {"guest": -0.01, "atom_that_it_replaces": -0.21, "nearest_neighbours": [{"element": "B", "count": 4, "mean_charge": 0.14, "in_the_perfect_crystal": 0.21}]}, "0": {"guest": 0.0, "atom_that_it_replaces": -0.21, "nearest_neighbours": [{"element": "B", "count": 4, "mean_charge": 0.12, "in_the_perfect_crystal": 0.21}]}}}, "second_code": {"method": "Our DFT code repeated the stable states in r²SCAN as single points on VASP's structures and spins, with its own PAW files and its own energies of the elements. It then searched each for a lower electronic state, with the spin free and the atoms held. The structures, the band edges, any change in a larger supercell and any hydrogen-like estimate are taken from the first calculation, so those aren't checked.", "levels_above_valence_band": {"(+2/+1)": {"VASP_eV": 0.89, "dft_eV": 0.91, "difference_as_percent_of_the_gap": 1.3}, "(+1/0)": {"VASP_eV": 1.52, "dft_eV": 1.51, "difference_as_percent_of_the_gap": -0.6}}, "formation_energy_from_the_elements_in_mid_gap": {"VASP_eV": 5.77, "dft_eV": 5.76, "difference_as_percent": -0.2}, "search_by_charge": {"+2": "It found no state more than 0.05 eV lower.", "+1": "It found no state more than 0.05 eV lower.", "0": "It found no state more than 0.05 eV lower."}}, "g0w0": {"method": "Our DFT code ran G₀W₀ from r²SCAN, without spin–orbit coupling, on the host's own cell, with a k-mesh of 5×5×5, and on the defect's closed shells, with the supercell's 54 sites and one k-point. A closed shell's quasiparticle gives the level with the atoms held, and our own code corrects that for the cell's size, taking its charge as a point. VASP's energy of the relaxation that follows is added where an electron leaves, and subtracted where one arrives. A level that takes several electrons at once is the mean of its steps. These levels weren't converged in the cell's size or checked against measurements, and a d or f level can depend strongly on the functional from which G₀W₀ starts.", "host's_gap_eV": 2.01, "levels": {"(+2/+1)": {"r²SCAN's_level_as_percent_of_HSE06's_gap": 49, "G₀W₀'s_level_above_its_valence_band_eV": 1.02, "as_percent_of_its_gap": 51, "steps": [{"from_charge": 2, "to_charge": 1, "G₀W₀'s_level_with_the_atoms_held_eV": 1.22, "r²SCAN's_relaxation_energy_eV": 0.26, "change_in_a_larger_supercell_eV": 0.05}]}, "(+1/0)": {"r²SCAN's_level_as_percent_of_HSE06's_gap": 83, "G₀W₀'s_level_above_its_valence_band_eV": 1.7, "as_percent_of_its_gap": 84, "steps": [{"from_charge": 0, "to_charge": 1, "G₀W₀'s_level_with_the_atoms_held_eV": 1.71, "r²SCAN's_relaxation_energy_eV": 0.07, "change_in_a_larger_supercell_eV": -0.08}]}}}}, "HSE06": {"method": {"name": "HSE06 supercell at one k-point, with the atoms relaxed from where r²SCAN left them after a search in PBEsol, and corrected for its size, with r²SCAN's changes of energy in a larger supercell of 128 atoms at four k-points", "program": "Our DFT code, after the semilocal runs in VASP 6.6.1, with our own scripts for the search, the relaxations and the size correction", "known_error": "As it's run here, against 18 measured levels of s and p elements on a site (13 in Si or Ge), this method was 0.08 eV off on average, or 9% of the gap (36% at worst), and mostly too high, where guessing mid-gap is 32% off. That passed our mark. The tests of the method as it's run here weren't blind: the calculation, and our rules for which values count, were refined after results on those cases had been seen, though nothing was fitted to them."}, "values": {"host_band_gap_eV": 1.83, "stable_charges": [2, 1, 0], "transition_levels": [{"charges": "+2/+1", "above_valence_band_eV": 0.97, "below_conduction_band_eV": 0.86}, {"charges": "+1/0", "above_valence_band_eV": 1.49, "below_conduction_band_eV": 0.34}], "capture_of_a_carrier": {"check_of_the_relaxation_energy": {"method": "r²SCAN in VASP, on its own structures, corrected for each cell's size", "in_the_first_supercell_at_one_k_point_eV": 0.27, "in_128_atoms_with_four_k_points_eV": 0.23}, "charge_before": 1, "captures": "hole", "zero_phonon_line_eV": 0.97, "relaxation_energy_eV": 0.24, "mean_phonon_energy_meV": 65, "huang_rhys_factor": 3.6, "classical_barrier_to_nonradiative_capture_eV": 0.56, "emission_peak_if_radiative_eV": 0.73, "emission_width_at_300_K_eV": 0.32}}}, "DD-RSH-CAM": {"method": {"name": "DD-RSH-CAM supercell at one k-point, with the atoms relaxed from where r²SCAN left them after a search in PBEsol, and corrected for its size, with r²SCAN's changes of energy in a larger supercell of 128 atoms at four k-points", "program": "Our DFT code, after the semilocal runs in VASP 6.6.1, with our own scripts for the search, the relaxations and the size correction", "known_error": "As it's run here, against 16 measured levels of s and p elements on a site (13 in Si or Ge), this method was 0.10 eV off on average, or 10% of the gap (42% at worst), and mostly too high, where guessing mid-gap is 31% off. That passed our mark. It gave no value for 2 more. The tests of the method as it's run here weren't blind: the calculation, and our rules for which values count, were refined after results on those cases had been seen, though nothing was fitted to them."}, "values": {"host_band_gap_eV": 1.79, "stable_charges": [2, 1, 0], "transition_levels": [{"charges": "+2/+1", "above_valence_band_eV": 0.95, "below_conduction_band_eV": 0.85}, {"charges": "+1/0", "above_valence_band_eV": 1.42, "below_conduction_band_eV": 0.37}], "capture_of_a_carrier": {"check_of_the_relaxation_energy": {"method": "r²SCAN in VASP, on its own structures, corrected for each cell's size", "in_the_first_supercell_at_one_k_point_eV": 0.27, "in_128_atoms_with_four_k_points_eV": 0.23}, "charge_before": 1, "captures": "hole", "zero_phonon_line_eV": 0.95, "relaxation_energy_eV": 0.21, "mean_phonon_energy_meV": 66, "huang_rhys_factor": 3.2, "classical_barrier_to_nonradiative_capture_eV": 0.64, "emission_peak_if_radiative_eV": 0.73, "emission_width_at_300_K_eV": 0.3}}}}, "formation_energy_from_the_elements_in_mid_gap": {"about": "The guest comes from its element at 0 K, and any atom that it replaces returns to its own, so no compound limits their chemical potentials. The Fermi level is in the middle of HSE06's gap, and each method has its own lowest charge there. The elements have r²SCAN's structures and magnetic orders in each method, but for weak moments and moves worth under 0.05 eV, and any change that r²SCAN found in a larger supercell is added in each. Unless it's noted otherwise, the r²SCAN and rev-vdW-DF2 values are VASP's, shifted by our DFT code's difference from it on single points in r²SCAN. The HSE06 value comes from the same code and supercells as its levels, with no dispersion forces. The rev-vdW-DF2 value comes from single points in VASP on r²SCAN's structures and spins, at each charge within 0.5 eV of the lowest in r²SCAN. HSE06's and rev-vdW-DF2's formation energies haven't been checked against measurements. The charge in mid-gap is +1 in r²SCAN, +2 in HSE06, +1 in rev-vdW-DF2.", "r²SCAN": {"program": "VASP, shifted towards our DFT code", "charge": 1, "energy_eV": 5.76}, "HSE06": {"program": "our DFT code", "charge": 2, "energy_eV": 5.73, "by_charge_with_fermi_level_at_valence_band_top_eV": {"+2": 3.9, "+1": 4.87, "0": 6.36}}, "rev-vdW-DF2": {"program": "VASP, shifted towards our DFT code", "charge": 1, "energy_eV": 5.55}, "agreement": {"on_the_sign": "they agree", "spread_eV": 0.21, "spread_as_percent_of_the_mean_size": 4}}, "explaining_quantities": {"about": "These are for the first supercell, and the charges that came out stable, except those whose energy is only an estimate. Each functional relaxes from the last one's structure, and stops once it's predicted to gain under 8 meV more (16 in r²SCAN, after its first step), so distances may be a few hundredths of an Å off its own minimum, or still the last one's. One k-point can split bonds that should be equal, by as much as 6% for a soft centre in a narrow gap, and so a splitting of that size doesn't show a real distortion. A guest's move off its site may be false too. Orbitals are Kohn–Sham ones at the supercell's one k-point, which misses the band edges, and count from that functional's own valence-band top with no correction for the cell's charge, so they aren't transition levels. The nearest atoms needn't all be bonded.", "host_band_edges_on_r²SCAN's_structure_with_the_mean_potentials_aligned": {"r²SCAN": {"valence_band_top_eV": 0.0, "conduction_band_bottom_eV": 1.37}, "HSE06": {"valence_band_top_eV": -0.3, "conduction_band_bottom_eV": 1.52}}, "host_static_permittivity_in_r²SCAN_principal_values": [9.4, 9.4, 9.4], "r²SCAN": {"moments_and_shares": "within VASP's atomic spheres", "nearest_atoms_of_the_replaced_atom_Å": {"B": [2.07, 2.07, 2.08, 2.08]}, "by_charge": {"+2": {"no_atom_moved_in_this_functional": true, "nearest_atoms_Å": {"B": [2.28, 2.29, 2.29, 2.29]}, "guest_off_its_site_Å": 0.03, "largest_move_of_a_host_atom_Å": 0.23, "the_cell's_moment_μB": 0, "highest_filled_orbital": {"eV": -0.47, "percent_on_the_guest": 1}, "lowest_empty_orbital": {"eV": 1.36, "percent_on_the_guest": 18}}, "+1": {"nearest_atoms_Å": {"B": [2.29, 2.29, 2.36, 2.36]}, "guest_off_its_site_Å": 0.07, "largest_move_of_a_host_atom_Å": 0.34, "the_cell's_moment_μB": 1, "moment_on_the_guest_μB": 0.06, "highest_filled_orbital": {"eV": 0.86, "percent_on_the_guest": 19}, "lowest_empty_orbital": {"eV": 1.62, "percent_on_the_guest": 11}}, "0": {"is_settled": false, "no_atom_moved_in_this_functional": true, "nearest_atoms_Å": {"B": [2.29, 2.3, 2.35, 2.38]}, "guest_off_its_site_Å": 0.14, "largest_move_of_a_host_atom_Å": 0.39, "the_cell's_moment_μB": 0, "highest_filled_orbital": {"eV": 1.3, "percent_on_the_guest": 16}, "lowest_empty_orbital": {"eV": 1.77, "percent_on_the_guest": 16}}}}, "HSE06": {"moments_and_shares": "Hirshfeld's and Voronoi's, in our DFT code", "nearest_atoms_of_the_replaced_atom_Å": {"B": [2.07, 2.07, 2.08, 2.08]}, "by_charge": {"+2": {"no_atom_moved_in_this_functional": true, "nearest_atoms_Å": {"B": [2.28, 2.29, 2.29, 2.29]}, "guest_off_its_site_Å": 0.03, "largest_move_of_a_host_atom_Å": 0.23, "the_cell's_moment_μB": 0, "highest_filled_orbital": {"eV": -0.55, "percent_on_the_guest": 1}, "lowest_empty_orbital": {"eV": 1.88, "percent_on_the_guest": 11}}, "+1": {"nearest_atoms_Å": {"B": [2.28, 2.28, 2.35, 2.35]}, "guest_off_its_site_Å": 0.06, "largest_move_of_a_host_atom_Å": 0.32, "the_cell's_moment_μB": 1, "moment_on_the_guest_μB": 0.17, "highest_filled_orbital": {"eV": 1.07, "percent_on_the_guest": 14}, "lowest_empty_orbital": {"eV": 2.06, "percent_on_the_guest": 8}}, "0": {"nearest_atoms_Å": {"B": [2.28, 2.3, 2.35, 2.38]}, "guest_off_its_site_Å": 0.16, "largest_move_of_a_host_atom_Å": 0.39, "the_cell's_moment_μB": 0, "highest_filled_orbital": {"eV": 1.39, "percent_on_the_guest": 12}, "lowest_empty_orbital": {"eV": 2.28, "percent_on_the_guest": 10}}}}, "DD-RSH-CAM": {"moments_and_shares": "Hirshfeld's and Voronoi's, in our DFT code", "nearest_atoms_of_the_replaced_atom_Å": {"B": [2.07, 2.07, 2.08, 2.08]}, "by_charge": {"+2": {"no_atom_moved_in_this_functional": true, "nearest_atoms_Å": {"B": [2.28, 2.29, 2.29, 2.29]}, "guest_off_its_site_Å": 0.03, "largest_move_of_a_host_atom_Å": 0.23, "the_cell's_moment_μB": 0, "highest_filled_orbital": {"eV": -0.54, "percent_on_the_guest": 1}, "lowest_empty_orbital": {"eV": 1.87, "percent_on_the_guest": 11}}, "+1": {"nearest_atoms_Å": {"B": [2.28, 2.28, 2.35, 2.35]}, "guest_off_its_site_Å": 0.06, "largest_move_of_a_host_atom_Å": 0.32, "the_cell's_moment_μB": 1, "moment_on_the_guest_μB": 0.16, "highest_filled_orbital": {"eV": 1.04, "percent_on_the_guest": 13}, "lowest_empty_orbital": {"eV": 2.03, "percent_on_the_guest": 8}}, "0": {"no_atom_moved_in_this_functional": true, "nearest_atoms_Å": {"B": [2.29, 2.3, 2.35, 2.38]}, "guest_off_its_site_Å": 0.14, "largest_move_of_a_host_atom_Å": 0.39, "the_cell's_moment_μB": 0, "highest_filled_orbital": {"eV": 1.32, "percent_on_the_guest": 11}, "lowest_empty_orbital": {"eV": 2.25, "percent_on_the_guest": 10}}}}}, "structure": {"host": {"relaxed_in": "r²SCAN", "relaxed_by": "our DFT code", "cell": {"a": 4.784}, "sites": [["B", "4a", 0, 0, 0], ["As", "4c", 0.25, 0.25, 0.25]], "starting_structure": "a measured one from the Crystallography Open Database"}, "defect_in_r²SCAN": {"supercell_vectors_Å": [[-7.177, 0.0, 7.177], [0.0, 7.177, 7.177], [-7.177, 7.177, 0.0]], "the_16_nearest_atoms_from_the_guest_by_charge_Å": {"+2": [["B", -1.3, -1.31, -1.34], ["B", 1.33, -1.33, 1.3], ["B", 1.31, 1.31, -1.34], ["B", -1.33, 1.34, 1.3], ["As", -2.42, -0.01, 2.39], ["As", 2.42, 0.01, 2.4], ["As", -0.02, -2.42, 2.4], ["As", 0.02, 2.43, 2.4], ["As", -2.41, -2.42, -0.02], ["As", 2.42, 2.42, -0.02], ["As", 2.43, -2.42, -0.06], ["As", -2.43, 2.43, -0.06], ["As", -2.42, 0.03, -2.45], ["As", 2.42, -0.02, -2.45], ["As", 0.03, -2.42, -2.45], ["As", -0.03, 2.42, -2.45]], "+1": [["B", -1.3, 1.3, 1.36], ["B", 1.3, -1.3, 1.36], ["B", -1.41, -1.41, -1.25], ["B", 1.42, 1.41, -1.25], ["As", -0.01, -2.42, -2.34], ["As", -2.42, -0.01, -2.34], ["As", 0.01, 2.42, -2.34], ["As", 2.42, 0.01, -2.34], ["As", -2.41, 2.41, 0.04], ["As", 2.41, -2.41, 0.04], ["As", -2.41, -0.01, 2.47], ["As", 2.41, 0.01, 2.47], ["As", -0.01, -2.41, 2.47], ["As", 0.01, 2.41, 2.47], ["As", -2.44, -2.44, 0.08], ["As", 2.44, 2.44, 0.08]], "0, not settled": [["B", -1.26, 1.26, 1.44], ["B", 1.3, -1.3, 1.37], ["B", -1.38, -1.5, -1.18], ["B", 1.51, 1.4, -1.2], ["As", 0.07, 2.38, -2.28], ["As", -2.38, -0.07, -2.28], ["As", -2.37, 2.37, 0.1], ["As", 0.03, -2.47, -2.28], ["As", 2.48, -0.03, -2.29], ["As", -2.39, -2.49, 0.15], ["As", -2.36, -0.05, 2.53], ["As", 2.49, 2.39, 0.16], ["As", 2.45, -2.45, 0.09], ["As", 0.05, 2.36, 2.53], ["As", 2.44, -0.03, 2.51], ["As", 0.03, -2.44, 2.51]]}}}, "notes": {"on all the methods": ["Charges from +2 to −2 were calculated, in a supercell of 54 atoms whose images lie 10.1 Å apart. There, at one mean-value k-point, away from Γ, VASP relaxed 36 defect structures with PBEsol, and then, with r²SCAN, the best at each charge that the defect held. A relaxation stops, often at its first step in the second functional, once it is predicted to gain under 4 meV more in the first or 8 meV in the second (16 after its first step), and that gain is counted. One that runs out of steps may have up to 50 meV left. The size correction (after Kumagai and Oba) uses a static permittivity of 9.4. Of the structures in PBEsol, 16 began from random distortions, at charges of +2, +1, 0 and −1. Where PBEsol left other forms near the best there, the lowest few were relaxed in r²SCAN too. That stage found no clearly lower state that is counted.", "Only the nearest neighbours are listed, so longer bonds may be left out.", "Every value leaves out spin–orbit coupling, which in r²SCAN narrows the host's gap by 0.07 eV (5%).", "The host was relaxed with its symmetry kept. On a coarser k-mesh that both codes took, VASP's gap with the supercell's PAW files differs from our DFT code's in HSE06 by +0.004 eV (+0.2%), and in DD-RSH-CAM by +0.047 eV (+2.6%). The conduction-band bottom is set by our DFT code's gap, so depths below it from VASP's cells would change by as much against VASP's own.", "DD-RSH-CAM's share of exact exchange comes from the electronic permittivity in r²SCAN, and wasn't made self-consistent. Fitted to the screening in the random-phase approximation on r²SCAN's bands, its inverse range is 1.37 Å⁻¹.", "The search can still miss a lower structure. In 91 settled defects of a random sample, twelve further random starting structures at each charge that they held lowered the least energy at some Fermi level by over 0.1 eV in 11, in r²SCAN's first supercell. The median of those falls was 0.4 eV (17% of the gap), and the largest 1.9 eV. Counting unstable charges too, 27 of 424 states fell by over 0.1 eV. This record's values include no such further random structures.", "To scale any error here, 0.1 eV is 5.5% of this crystal's gap in HSE06. The tests and other runs of ours that the methods' notes cite mostly used earlier builds of the programs."], "on r²SCAN": ["Aligned by the mean electrostatic potential, HSE06's valence-band top lies 0.30 eV below r²SCAN's, and its conduction-band bottom 0.15 eV above r²SCAN's, whose gap is 1.37 eV with the supercell's settings. Unless it is said below, a deep level stays put while those edges move, so its depth changes by that edge's shift.", "With r²SCAN, VASP also relaxed the states that are stable or nearly so in a larger supercell, of 128 atoms whose images lie 13.5 Å apart, and corrected them likewise. That changed their energies by −0.05 eV at +2, 0.00 eV at +1 and −0.08 eV at 0. In that cell they and the perfect crystal were last relaxed with four k-points in place of one, which by itself changed their energies by up to 0.06 eV. One more state was run in that cell, but at a charge of −1, a carrier that was held in the first cell didn't stay localised there by our test, which can be too strict, so its energy is less sure. The results include those changes, while the structures and the relaxation that follows a capture are the first cell's. Any other charge takes the change of the nearest one that was repeated. Counting from the valence-band top, the first cell alone gave (+2/+1) at 0.83 eV; (+1/0) at 1.60 eV.", "No negative state was found to be stable in the gap (though the crossing (0/−1) lies only 0.29 eV inside the conduction band).", "At a charge of +2, it has 4 B at 2.29 Å, where As had 4 B at 2.07 Å. At a charge of +1, with one unpaired electron and 67% of the atoms' spin on two B, it has 4 B at 2.29 to 2.36 Å, where As had 4 B at 2.07 Å. At a charge of 0, it has 4 B at 2.29 to 2.38 Å, where As had 4 B at 2.07 Å.", "These energies put the crystal 23 meV per atom above its competing phases of other formulas, which is within the functional's error, so it is taken as level with them, which narrows the chemical potentials' range or fixes them.", "At a charge of +2 the defect can capture an electron from the conduction-band bottom, which frees 0.94 eV. The atoms then move, by 1.5 amu^½ Å in mass-weighted distance, and give 0.26 eV to phonons. By the forces that set off that motion, the phonons' mean energy is 59 meV. Any error in HSE06's gap passes into these energies. In our tests of an earlier version of this method in GaN, emission peaks were 0.15 to 0.9 eV too low, or 4 to 26% of its gap. In r²SCAN a larger supercell with four k-points makes the relaxation energy 46% lower. If the defect's level is nearly degenerate, those four can hide a real Jahn–Teller distortion, and that cell's value may itself be too low. Neither cell's value is known to be right. This capture's own is the first cell's, so it and the distance, Huang–Rhys factor, barrier and emission that go with it can't be trusted. The zero-phonon line doesn't depend on it.", "The spin isn't settled, since in the first supercell, with two unpaired electrons the charge of 0 lies only about 0.09 eV higher than with none.", "With the Fermi level at the valence-band top, the formation energy is 12.44 eV at a charge of −2. By these runs that charge is never stable, and in a larger cell the defect may not keep it.", "I₂ is taken as no richer than at 1000 K and 1 bar, and all else is at 0 K.", "The chemical potentials rest on energies at 0 K in r²SCAN, by our DFT code, of the elements, the host and any competing phases, each relaxed within its symmetry and searched for lower magnetic states in small cells. Those phases were picked from lists of known and predicted crystals by earlier calculations and learned potentials' estimates, so one may have been missed. Unmeasured cells that seem to be only the host with a little of the guest weren't counted."], "on HSE06": ["Our DFT code then relaxed the perfect cell and six of the defect's structures in HSE06, on the same lattice. The perfect cell's atoms hardly moved. The valence-band top is the perfect cell's highest level, moved by HSE06's step from its k-point to the true top, and the gap of 1.8 eV is HSE06's by our DFT code.", "At each structure's end our DFT code searched for a lower electronic state, with the net spin free. The atoms were held in that search, so it can miss a state that is lower only once they have moved. For the states that count it found none more than 0.03 eV lower.", "With r²SCAN, VASP also relaxed the states that are stable or nearly so in a larger supercell, of 128 atoms whose images lie 13.5 Å apart, and corrected them likewise. That changed their energies by −0.05 eV at +2, 0.00 eV at +1 and −0.08 eV at 0. In that cell they and the perfect crystal were last relaxed with four k-points in place of one, which by itself changed their energies by up to 0.06 eV. One more state was run in that cell, but at a charge of −1, a carrier that was held in the first cell didn't stay localised there by our test, which can be too strict, so its energy is less sure. HSE06 wasn't run in that cell, and its energies at those charges are given the same changes. Any other charge takes the change of the nearest one that was repeated.", "As the Fermi level rises through the gap, the defect's charge goes from +2 to +1, then 0. (+2/+1) lies 0.97 eV above the valence-band top and 0.86 eV below the conduction-band bottom. (+1/0) lies 1.49 eV above the valence-band top and 0.34 eV below the conduction-band bottom. No negative state was found to be stable in the gap (though the crossing (0/−1) lies only 0.35 eV inside the conduction band).", "Counting from the valence-band top, the study from r²SCAN's energies, in the same gap, has (+2/+1) at 0.89 eV; (+1/0) at 1.52 eV.", "At a charge of +2, it has 4 B at 2.29 Å, where As had 4 B at 2.07 Å. At a charge of +1, with one unpaired electron and 52% of the atoms' spin on two B and one I, it has 4 B at 2.28 to 2.35 Å, where As had 4 B at 2.07 Å. At a charge of 0, it has 4 B at 2.28 to 2.38 Å, where As had 4 B at 2.07 Å.", "The defect's own relaxation in HSE06 gained 0.00 eV at +2, 0.00 eV at +1, 0.01 eV at 0, 0.01 eV at −1 and 0.00 eV at −2.", "At a charge of +1 the defect can capture a hole from the valence-band top, which frees 0.97 eV. The atoms then move, by 1.6 amu^½ Å in mass-weighted distance, and give 0.24 eV to phonons, so the emission peaks at 0.73 eV. By the forces that set off that motion, the phonons' mean energy is 65 meV, and so the Huang–Rhys factor is 3.6. That makes the band 0.29 eV wide at half its height in the cold, and 0.32 eV at 300 K. The two states' parabolas cross 0.56 eV up, which is the classical barrier to capture without light. Any error in HSE06's gap passes into these energies. Stiff modes rule the phonons' mean energy, so the Huang–Rhys factor is a lower bound. This hybrid's light, as it's calculated here, wasn't checked against measurement."], "on DD-RSH-CAM": ["Our DFT code then relaxed the perfect cell and six of the defect's structures in DD-RSH-CAM, on the same lattice. The perfect cell's atoms hardly moved. The valence-band top is the perfect cell's highest level, moved by DD-RSH-CAM's step from its k-point to the true top, and the gap of 1.8 eV is DD-RSH-CAM's by our DFT code. DD-RSH-CAM's share of exact exchange falls from 100% at short range to 11% at long range, which is the inverse of the crystal's electronic permittivity, and is half way between at 0.3 Å.", "At each structure's end our DFT code searched for a lower electronic state, with the net spin free. The atoms were held in that search, so it can miss a state that is lower only once they have moved. For the states that count it found none more than 0.03 eV lower.", "With r²SCAN, VASP also relaxed the states that are stable or nearly so in a larger supercell, of 128 atoms whose images lie 13.5 Å apart, and corrected them likewise. That changed their energies by −0.05 eV at +2, 0.00 eV at +1 and −0.08 eV at 0. In that cell they and the perfect crystal were last relaxed with four k-points in place of one, which by itself changed their energies by up to 0.06 eV. One more state was run in that cell, but at a charge of −1, a carrier that was held in the first cell didn't stay localised there by our test, which can be too strict, so its energy is less sure. DD-RSH-CAM wasn't run in that cell, and its energies at those charges are given the same changes. Any other charge takes the change of the nearest one that was repeated.", "As the Fermi level rises through the gap, the defect's charge goes from +2 to +1, then 0. (+2/+1) lies 0.95 eV above the valence-band top and 0.85 eV below the conduction-band bottom. (+1/0) lies 1.42 eV above the valence-band top and 0.37 eV below the conduction-band bottom. No negative state was found to be stable in the gap (though the crossing (0/−1) lies only 0.31 eV inside the conduction band).", "Counting from the valence-band top, the study from r²SCAN's energies, in HSE06's gap of 1.8 eV, has (+2/+1) at 0.89 eV; (+1/0) at 1.52 eV. That puts (+2/+1) 0.94 eV and (+1/0) 0.30 eV below HSE06's conduction-band bottom.", "At a charge of +2, it has 4 B at 2.29 Å, where As had 4 B at 2.07 Å. At a charge of +1, with one unpaired electron and 49% of the atoms' spin on two B and one I, it has 4 B at 2.28 to 2.35 Å, where As had 4 B at 2.07 Å. At a charge of 0, it has 4 B at 2.29 to 2.38 Å, where As had 4 B at 2.07 Å.", "The defect's own relaxation in DD-RSH-CAM gained 0.00 eV at +2, 0.01 eV at +1, 0.00 eV at 0, 0.01 eV at −1 and 0.01 eV at −2.", "At a charge of +1 the defect can capture a hole from the valence-band top, which frees 0.95 eV. The atoms then move, by 1.5 amu^½ Å in mass-weighted distance, and give 0.21 eV to phonons, so the emission peaks at 0.73 eV. By the forces that set off that motion, the phonons' mean energy is 66 meV, and so the Huang–Rhys factor is 3.2. That makes the band 0.28 eV wide at half its height in the cold, and 0.30 eV at 300 K. The two states' parabolas cross 0.64 eV up, which is the classical barrier to capture without light. Any error in DD-RSH-CAM's gap passes into these energies. Stiff modes rule the phonons' mean energy, so the Huang–Rhys factor is a lower bound. This hybrid's light, as it's calculated here, wasn't checked against measurement."]}, "run_times": ["HSE06 single point, with a search for lower states, in our DFT code, 2 runs (54 atoms): 55 to 76 s each on 8 vCPUs (AMD EPYC, Intel Xeon).", "HSE06 relaxation, with a search for lower states, in our DFT code, 7 runs (54 atoms): 43 to 668 s each on 8 vCPUs (AMD EPYC, Intel Xeon).", "HSE06 band edges of the host in our DFT code (2 atoms): 4 s on 16 vCPUs (AMD EPYC).", "DD-RSH-CAM single point, with a search for lower states, in our DFT code, 2 runs (54 atoms): 85 to 86 s each on 8 vCPUs (AMD EPYC, Intel Xeon).", "DD-RSH-CAM relaxation, with a search for lower states, in our DFT code, 7 runs (54 atoms): 68 to 941 s each on 8 vCPUs (AMD EPYC, Intel Xeon).", "DD-RSH-CAM band edges of the host in our DFT code (2 atoms): 4 s on 16 vCPUs (AMD EPYC).", "HSE06 single point of a reference in our DFT code, 2 runs (2 to 4 atoms): 17 to 28 s each on 8 vCPUs (AMD EPYC).", "r²SCAN single point, with a search for lower states, in our DFT code, 4 runs (54 atoms): 42 to 158 s each on 8 vCPUs (Intel Xeon).", "r²SCAN single point of a reference in our DFT code, 2 runs (2 to 4 atoms): 3 to 5 s each on 8 vCPUs (AMD EPYC).", "G₀W₀ of the host in our DFT code (2 atoms): 21 s on 16 vCPUs (Intel Xeon).", "G₀W₀ of a doped supercell in our DFT code, 2 runs (54 atoms): 47 to 55 s each on 16 vCPUs (Intel Xeon)."]}